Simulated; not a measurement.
{"property": "core-level binding energies and their shifts (XPS)", "surface": "α-cristobalite SiO₂(101) with 4.9 single silanols per nm²", "species": "What this step leaves on the surface.", "step": "Co-reactant's ligand exchange, on α-cristobalite SiO₂(101) with 4.9 single silanols per nm²: first HfCl₄ binds at O–H and loses Cl as HCl; and in this step iPrOH replaces the grafted group's Cl with OiPr, releasing HCl", "equation": "O–HfCl₃* + iPrOH → O–HfCl₂(OiPr)* + HCl", "notation": "A star marks what is bound to the surface. The atoms before a grafted atom count the surface's hydrogens that its ligands have taken, and it may be bonded to more.", "molecules": ["HfCl₄, hafnium tetrachloride", "iPrOH, isopropanol", "HCl, hydrogen chloride"], "structure_from": "r²SCAN+rVV10 in our DFT code relaxed it, after a search with a learned potential. In that functional the step's energy is -0.10 eV, where a negative one is downhill. That doesn't show that the step occurs, and the product may have lower forms.", "series": ["Core levels after a step on α-cristobalite SiO₂(101) with 4.9 single silanols per nm²: first MCl₄ binds at O–H and loses Cl as HCl; and in this step iPrOH replaces the grafted group's Cl with OiPr, releasing HCl, changing the central atom M", "Core levels after a step on α-cristobalite SiO₂(101) with 4.9 single silanols per nm²: first HfL₄ binds at O–H and loses L as HL; and in this step iPrOH replaces the grafted group's L with OiPr, releasing HL, changing the ligand L", "Core levels after a step on α-cristobalite SiO₂(101) with 4.9 single silanols per nm²: first HfCl₄ binds at O–H and loses Cl as HCl; and in this step HY replaces the grafted group's Cl with Y, releasing HCl, changing the molecule HY"], "slab": "The slab was cut from the bulk crystal, with two sheets of tetrahedra. Its lowest layers are held at the bulk's places, and their cut bonds are capped with H. Its top was annealed with the learned potential PET-MAD-S 1.6, and r²SCAN+rVV10 then chose among several forms. Here its cell has 65 O, 32 Si, 22 H, Hf, 2 Cl and 3 C in all, on 1.63 nm², which makes 0.61 of the added species per nm².", "definition": "A binding energy is the energy that takes one electron out of that atom's core shell, with the other electrons relaxed and the nuclei held, as in the main line of an X-ray photoelectron spectrum (XPS). It counts from the clean face's vacuum level, with the substrate's own lines held where they are on the clean face, as spectra are aligned in practice. A measured spectrum counts from the sample's Fermi level, and so lies several eV lower, so it's the distances between the lines here, the substrate's included, that compare with one. A shift is this line less the other, so that a positive one is a higher binding energy. Its initial-state part is the change in the depth of the shell's Kohn–Sham level without a hole, and its final-state part is the rest, which is negative where the hole is better screened. Satellites, multiplets and vibrations are left out.", "method": "Plane-wave PAW DFT in VASP 6.6.1, in r²SCAN, HSE06 and PBEsol, all on that one structure, with a cutoff of 450 eV, real-space projectors, Gaussian smearing of 0.05 eV, the Γ point, and the Coulomb kernel cut off across the vacuum. The PAW files are O, Si_GW, H, Hf_sv_GW, Cl_GW and C. Each energy is the difference of two self-consistent total energies, with and without the hole (ΔSCF). The hole is spherical and has no spin, and the rest of the core is frozen. The runs have no spin. The electron leaves the slab. Our own classical correction turns the thin slab, with a hole in every cell, into a thick solid with one hole. It treats the hole as a charge in a layered dielectric (after Komsa and Pasquarello, Phys. Rev. Lett. 110, 095505, 2013), whose permittivity is the slab's own answer to a field in r²SCAN. With a hole the bands' fillings are held, with few or no empty bands, so VASP's warnings of too few bands and of their order are expected. The energy is minimised until a step gains under 3 meV, or for at most 16 steps (twice, if those still gain over 30), in PBEsol from the ground state's orbitals, and then in each other functional from the last one's. That aims at the state which grows out of the ground state, though where the hole pulls an empty level down, electrons can drift into it. Charges are Bader's, from critic2, and count the hole's own. They're only a rough guide to a shift, since a hole makes its atom's basin swell, and the border between two atoms of one element moves easily. So a species' gain of Bader electrons overstates what the hole draws from the slab, most of all where its atom is bonded to the surface. A bond here is a distance within about 0.4 Å of the sum of two covalent radii.", "scale": "The calculation gives only differences, so each functional is made to match one measured line of each element, which no shift depends on: Hf 4f7/2 at 14.2 eV from the Fermi level in hafnium (as given by the X-Ray Data Booklet), with HSE06 made to match r²SCAN on HfCl4 gas instead; Cl 2p3/2 at 207.39 eV in HCl gas (as given by Beach, 1985); O 1s at 539.9 eV in H2O gas (as given by Ozaki et al., 2016); C 1s at 290.84 eV in CH4 gas (as given by Wang and Chong, 2025); Si 2p3/2 at 107.1 eV in SiH4 gas (our estimate from the 107.3 eV that Ozaki et al., 2016 give for Si 2p, which we take for the doublet's centre). ", "known_errors": "Our lab check was on OH, water and small molecules on oxides, half of them on TiO₂. r²SCAN missed 14 measured shifts between two lines of one element in one sample by 0.30 eV on average, or 11% of their mean size (HSE06 by 0.31 eV and PBEsol by 0.29 eV), and by 1.1 at most, and had the right sign in 14 of the 14 of 0.2 eV or more. It missed 4 distances between lines of unlike elements by 0.34 eV on average, or 0.16% (HSE06 by 0.26 eV and PBEsol by 0.53 eV), and by 0.5 at most. That met our own marks. It had no case like this one, with such a species on this sort of substrate, so these values' errors may be larger. A transition metal's own line in a compound is less sure: r²SCAN missed 6 measured shifts of Ti, Cr, Fe and Co between gases by 0.45 eV on average, or 18% (HSE06 by 0.30 eV). The scale of Hf is set in a metallic crystal, and carries over to other materials less well. On such scales r²SCAN's binding energies of gases were off from measurements by -0.1 to +0.1 eV for Sn, -1.2 to -0.3 eV for Ti, -1.1 to -0.3 eV for Cr, +0.3 to +0.4 eV for Fe and +0.2 to +0.9 eV for Co (at most 0.3%), and no other element was tested. A distance between such a line and another element's has that error too, and shifts between like compounds should be surer. On the molecules by which we chose the PAW files, r²SCAN's shifts differed on average from those of all-electron PySCF, whose whole core relaxes, by 0.04 eV for Hf (2%; 3 molecules; 0.25 eV in the final-state part alone), 0.09 eV for Cl (3%; 7 molecules; 0.03 eV in the final-state part alone), 0.03 eV for O (2%; 8 molecules; 0.05 eV in the final-state part alone), 0.05 eV for C (1%; 10 molecules; 0.03 eV in the final-state part alone) and 0.18 eV for Si (7%; 6 molecules; 0.11 eV in the final-state part alone). In tests on a few insulators and semiconductors, a line moved by 0.03 eV on average and 0.16 at most with the holes twice as far apart, at the same coverage (21 holes, in PBEsol); by 0.03 eV on average and 0.10 at most with a thicker slab (9 holes, in PBEsol); by 0.01 eV on average and 0.08 at most with a finer k-mesh (15 holes, in PBEsol); by 0.03 eV on average and 0.13 at most with a cutoff of 600 eV and exact projectors (9 holes, in r²SCAN). Between our thin slabs of one compound, the distance of the substrate's own lines from each other varies by up to about 0.4 eV (0.7 in SrTiO₃). No shift of a surface species from a free molecule was checked against measurements, and such a one also has the error of the face's vacuum level. The lines are for this coverage, and include the field of the species in the other cells. In three PBEsol tests outside metals, a quarter of the coverage moved a line by 0.14 to 0.37 eV, or 14 to 27% of the species' change to the vacuum level. A line also depends on its structure: bonds 0.02 Å shorter moved one molecule's Hf 4f by 0.22 eV.", "substrate": {"about": "Its own lines are of a hole on one atom near the clean slab's middle, which is only 4 Å under its outermost atoms, moved by their initial-state shifts to the mean of that element's atoms there.", "binding_energy_eV": {"Si 2p3/2": {"r²SCAN": 108.64, "HSE06": 108.69, "PBEsol": 108.4}, "O 1s": {"r²SCAN": 537.97, "HSE06": 537.95, "PBEsol": 537.94}}, "electronic_permittivity_in_the_slab's_middle_in_r²SCAN": 2.2, "change_of_the_vacuum_level_from_the_clean_face's_in_r²SCAN_eV": -0.04}, "lines": [{"line": "Hf 4f7/2", "atom": "Hf1", "which_is": "Hf in C3H7Cl2HfO, bonded to O and 2 Cl, and to 2 O of the surface", "atoms_like_it_with_itself": 1, "bond_lengths_ang": {"O": [1.87], "Cl": [2.39, 2.4], "surface O": [1.93, 2.41]}, "height_over_the_clean_face's_outermost_heavy_atom_ang": 1.3, "binding_energy_eV": {"r²SCAN": 22.7, "HSE06": 22.71, "PBEsol": 22.31}, "shifts": [{"from": "free HfCl4's Hf bonded to 4 Cl", "eV": {"r²SCAN": -1.57, "HSE06": -1.56, "PBEsol": -1.58}, "initial-state_part_in_r²SCAN_eV": -1.01, "final-state_part_in_r²SCAN_eV": -0.56}], "in_r²SCAN": {"bader_charge_without_and_with_the_hole_e": [2.5, 2.6], "species'_gain_of_bader_electrons_with_the_hole": 0.27, "correction_for_the_hole's_images_already_included_eV": 2.21}}, {"line": "Cl 2p3/2", "atom": "Cl2", "which_is": "Cl in C3H7Cl2HfO, bonded to Hf", "atoms_like_it_with_itself": 2, "bond_lengths_ang": {"Hf": [2.4]}, "hydrogen_bonds": ["accepted from O, 2.19 Å from the H"], "height_over_the_clean_face's_outermost_heavy_atom_ang": 1.6, "binding_energy_eV": {"r²SCAN": 204.76, "HSE06": 204.78, "PBEsol": 204.77}, "shifts": [{"from": "free HfCl4's Cl bonded to Hf", "eV": {"r²SCAN": -1.37, "HSE06": -1.36, "PBEsol": -1.37}, "initial-state_part_in_r²SCAN_eV": -0.73, "final-state_part_in_r²SCAN_eV": -0.64}], "in_r²SCAN": {"bader_charge_without_and_with_the_hole_e": [-0.66, 0.08], "species'_gain_of_bader_electrons_with_the_hole": 0.14, "range_of_the_like_atoms'_initial-state_shifts_from_this_one_eV": [0.0, 0.05], "correction_for_the_hole's_images_already_included_eV": 2.22}}, {"line": "O 1s", "atom": "O3", "which_is": "O in C3H7Cl2HfO, bonded to C and Hf", "atoms_like_it_with_itself": 1, "bond_lengths_ang": {"C": [1.42], "Hf": [1.87]}, "height_over_the_clean_face's_outermost_heavy_atom_ang": 2.4, "binding_energy_eV": {"r²SCAN": 536.98, "HSE06": 536.95, "PBEsol": 537.11}, "shifts": [{"from": "the substrate's own line", "eV": {"r²SCAN": -0.99, "HSE06": -1.0, "PBEsol": -0.83}, "initial-state_part_in_r²SCAN_eV": -0.27, "final-state_part_in_r²SCAN_eV": -0.72}, {"from": "free iPrOH's O bonded to H and C", "eV": {"r²SCAN": -1.51, "HSE06": -1.54, "PBEsol": -1.45}, "initial-state_part_in_r²SCAN_eV": 0.58, "final-state_part_in_r²SCAN_eV": -2.09}], "in_r²SCAN": {"bader_charge_without_and_with_the_hole_e": [-1.17, -0.69], "species'_gain_of_bader_electrons_with_the_hole": 0.14, "correction_for_the_hole's_images_already_included_eV": 2.26}}, {"line": "C 1s", "atom": "C4", "which_is": "C in C3H7Cl2HfO, bonded to H, O and 2 C", "atoms_like_it_with_itself": 1, "bond_lengths_ang": {"H": [1.1], "O": [1.42], "C": [1.52, 1.52]}, "height_over_the_clean_face's_outermost_heavy_atom_ang": 2.8, "binding_energy_eV": {"r²SCAN": 291.96, "HSE06": 292.0, "PBEsol": 291.98}, "shifts": [{"from": "free iPrOH's C bonded to H, O and 2 C", "eV": {"r²SCAN": -0.3, "HSE06": -0.3, "PBEsol": -0.33}, "initial-state_part_in_r²SCAN_eV": 0.58, "final-state_part_in_r²SCAN_eV": -0.88}], "in_r²SCAN": {"bader_charge_without_and_with_the_hole_e": [0.53, -0.54], "species'_gain_of_bader_electrons_with_the_hole": 0.09, "correction_for_the_hole's_images_already_included_eV": 2.32}}, {"line": "C 1s", "atom": "C5", "which_is": "C in C3H7Cl2HfO, bonded to 3 H and C", "atoms_like_it_with_itself": 2, "bond_lengths_ang": {"H": [1.09, 1.09, 1.09], "C": [1.52]}, "height_over_the_clean_face's_outermost_heavy_atom_ang": 1.7, "binding_energy_eV": {"r²SCAN": 290.0, "HSE06": 290.0, "PBEsol": 289.99}, "shifts": [{"from": "free iPrOH's C bonded to 3 H and C (the mean of 2 such atoms, at 290.64 eV in r²SCAN, which lie from 290.56 to 290.73)", "eV": {"r²SCAN": -0.64, "HSE06": -0.66, "PBEsol": -0.68}, "initial-state_part_in_r²SCAN_eV": 0.27, "final-state_part_in_r²SCAN_eV": -0.91}], "in_r²SCAN": {"bader_charge_without_and_with_the_hole_e": [0.01, -1.09], "species'_gain_of_bader_electrons_with_the_hole": 0.05, "range_of_the_like_atoms'_initial-state_shifts_from_this_one_eV": [0.0, 0.07], "correction_for_the_hole's_images_already_included_eV": 2.24}}, {"line": "O 1s", "atom": "O6", "which_is": "surface O bonded to H and Si, and to Hf of the species", "atoms_like_it_with_itself": 1, "bond_lengths_ang": {"H": [0.97], "Si": [1.67], "species Hf": [2.41]}, "height_over_the_clean_face's_outermost_heavy_atom_ang": 0.0, "binding_energy_eV": {"r²SCAN": 539.24, "HSE06": 539.26, "PBEsol": 539.13}, "shifts": [{"from": "the substrate's own line", "eV": {"r²SCAN": 1.27, "HSE06": 1.3, "PBEsol": 1.19}, "initial-state_part_in_r²SCAN_eV": 1.09, "final-state_part_in_r²SCAN_eV": 0.18}], "in_r²SCAN": {"bader_charge_without_and_with_the_hole_e": [-1.49, -0.91], "correction_for_the_hole's_images_already_included_eV": 2.08}}, {"line": "O 1s", "atom": "O7", "which_is": "surface O bonded to Si, and to Hf of the species", "atoms_like_it_with_itself": 1, "bond_lengths_ang": {"Si": [1.61], "species Hf": [1.93]}, "height_over_the_clean_face's_outermost_heavy_atom_ang": -0.4, "binding_energy_eV": {"r²SCAN": 537.04, "HSE06": 537.02, "PBEsol": 537.06}, "shifts": [{"from": "the substrate's own line", "eV": {"r²SCAN": -0.93, "HSE06": -0.93, "PBEsol": -0.88}, "initial-state_part_in_r²SCAN_eV": -0.3, "final-state_part_in_r²SCAN_eV": -0.63}], "in_r²SCAN": {"bader_charge_without_and_with_the_hole_e": [-1.44, -0.82], "correction_for_the_hole's_images_already_included_eV": 2.09}}], "agreement_of_the_functionals": {"shifts_whose_sign_they_agree_on": 8, "shifts_whose_sign_they_disagree_on": 0, "their_mean_span": "0.07 eV, or 6% of the shifts' mean size"}, "clean_face's_top_atoms'_binding_energies_in_r²SCAN_eV": ["O bonded to H and Si, 0.3 Å deep: 538.52", "O bonded to 2 Si, 1.3 Å deep: 538.13", "O bonded to 2 Si, 1.9 Å deep: 538.04", "O bonded to 2 Si, 2.9 Å deep: 537.98"], "structure": {"about": "In Å, with z along the outward normal. The atoms with lines are numbered, and the rest of the species and the slab's nearest atoms follow.", "cell_ang": [[12.857, 0.0, 0.0], [-2.052, 12.692, 0.0], [0.0, 0.0, 23.0]], "atoms": ["Hf1 0.00 0.00 0.00", "Cl2 0.80 2.24 0.35", "O3 -1.49 0.11 1.12", "C4 -2.84 0.23 1.55", "C5 -3.76 -0.17 0.41", "O6 2.03 -0.07 -1.29", "O7 -0.98 -0.30 -1.64", "Cl 1.00 -1.97 0.91", "C -3.08 1.65 2.03", "H -3.62 0.50 -0.44", "H -3.56 -1.19 0.08", "H -4.81 -0.11 0.73", "H -2.97 -0.47 2.39", "H -2.37 1.91 2.82", "H -2.94 2.35 1.20", "H -4.09 1.76 2.41", "H 2.43 -0.96 -1.21", "Si -1.37 -0.91 -3.08", "Si 2.39 0.72 -2.71", "H -0.99 3.06 -0.60", "H 1.91 -3.44 -0.91", "O 1.07 1.57 -3.05", "O -0.90 0.17 -4.20", "O -0.57 -2.30 -3.25", "H -4.00 2.94 -1.24", "O 2.63 -0.43 -3.82", "O -2.93 -1.26 -3.28", "O 3.66 1.70 -2.59", "O -1.72 3.33 -1.19", "O -4.28 0.94 -3.19", "O -4.90 2.98 -1.60", "O 2.41 -3.21 -1.71", "Si -0.12 1.59 -4.15", "O -5.46 -1.38 -2.60", "Si -4.40 -0.63 -3.55", "Si -5.13 2.30 -3.06"]}, "run_times": ["the ground state of a slab in VASP, in PBEsol and then r²SCAN and then HSE06, with its answer to a field (125 atoms): 1,723 s on 16 vCPUs (AMD EPYC).", "a core hole of a slab in VASP, in PBEsol and then r²SCAN and then HSE06, 7 runs (125 atoms): 830 to 1,401 s each on 16 vCPUs (AMD EPYC)."]}